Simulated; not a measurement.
{"formula": "CaMg5", "space_group": "F-43m", "property": "Bader charges", "method": {"name": "r²SCAN, with Bader's analysis of the density", "program": "our DFT code", "known_error": "In our tests on over 100 crystals, our DFT code's and VASP's mean charges of an element differed by 0.01 e in the median, and by about 0.3 e at most, in perchlorates, where our DFT code's match a calculation with all the electrons."}, "notes": ["A Bader charge is not an oxidation state: in a salt it's usually smaller, and in an alloy it also counts how the atoms share the space.", "Our own script averages the atoms' charges, and gives any maximum of the density on a bond between two like atoms of a non-metal or metalloid to those atoms.", "Electrons between the atoms, as in an electride, count as an atom's unless the density has a maximum there."], "caution": "Some of these results are doubtful; see the notes after them.", "values": {"mean_charges_e": {"Ca": 1.26, "Mg": null}, "mean_basin_volumes_Å3": {"Ca": 17.3, "Mg": 20.6}, "electrons_outside_the_atoms_per_formula_unit": null}, "structure": {"cell": {"a": 8.52}, "sites": [["Ca", "4a", 0, 0, 0], ["Mg", "4c", 0.25, 0.25, 0.25], ["Mg", "16e", 0.625, 0.625, 0.625]], "relaxed_in": "r²SCAN", "starting_structure": "a calculated one from the Alexandria database"}, "ground_state": {"method": "r²SCAN", "program": "our DFT code", "energy_above_hull_meV_per_atom": 43, "magnetic_order": "none"}, "notes_on_the_results": {"notes": ["The density has maxima away from the nuclei, whose 3.30 electrons per formula unit belong to no atom.", "Some are so faint that a small change of the density could remove them. Mg has +0.41 e with them and about +0.07 without, so its charge is not settled.", "The basins leave out 22% of the cell, where the density is under 0.001 electrons per bohr³ or belongs to no atom."]}, "run_times": {"this_property": ["Our DFT code, r²SCAN single point with Bader charges (6 atoms, 8×8×8 k-mesh): 24 s on 4 vCPUs (Intel Xeon)."]}}